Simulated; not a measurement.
{"formula": "AlBO3", "space_group": "R-3c", "property": "surface energy and band edges", "of": {"face": "(0 1 -1 8)", "termination": "O, with AlBO at 0.49 Å beneath it as cut"}, "method": {"name": "r²SCAN on a slab, with HSE06 for the band edges that are marked so", "program": "dft", "known_error": "In our tests on ten faces, ionisation energies were on average 0.4 eV off in HSE06 and 0.8 in r²SCAN, and up to 1.1 and 1.7 too low (MgO), and seven faces' affinities 0.3 and 0.4 eV off on average, and up to 0.9 and 1.2; the surface energy is untested."}, "notes": ["The band edges are the crystal's own, and leave out the face's states in the gap.", "The cut breaks 15.9 Al–O (1.93 Å) bonds per nm², for the two new faces together.", "The slab is bare and stoichiometric. A learned potential (PET-OMat) chose its cut and starting positions, from which r²SCAN relaxed it, with its middle held. A reconstruction may have been missed.", "The remaining notes are on the crystal's structure and ground state.", "The gap in r²SCAN is typically 20 to 30% too narrow, by our tests."], "caution": "Some of these results are doubtful; see the notes after them.", "values": {"surface_energy_J_per_m2": 1.37, "ionisation_energy_eV": 8.01, "electron_affinity_eV": 1.15, "ionisation_energy_hse06_eV": 8.86, "electron_affinity_hse06_eV": 0.91, "gap_at_face_eV": 5.04, "filled_surface_states_above_valence_top_eV": 0.97, "empty_surface_states_below_conduction_bottom_eV": 0.85, "tensile_surface_stress_averaged_over_directions_N_per_m": 0.9, "outer_atoms_move_out_from_slab_middle_A": {"O": 0.07}}, "structure": {"cell": {"a": 4.465, "c": 13.753}, "sites": [["Al", "6b", 0, 0, 0], ["B", "6a", 0, 0, 0.25], ["O", "18e", 0.3085, 0, 0.25]], "relaxed_in": "r²SCAN", "starting_structure": "a measured one from the Crystallography Open Database", "slab": {"atoms": 110, "thickness_A": 17.3, "surface_cell": {"a": 4.46, "b": 11.28, "gamma": 90.0}}}, "ground_state": {"method": "r²SCAN", "program": "dft", "energy_above_hull_meV_per_atom": 2, "magnetic_order": "none"}, "notes_on_the_results": {"notes": ["The gap is wider than any in our tests, so the band edges may be off by more than in those."]}, "run_times": {"this_property": ["The learned potential PET-OMat, first guess at the structure, which DFT may not use (10 atoms): 8 s on 4 vCPUs (Intel Xeon).", "The learned potential PET-OMat, screening and relaxations of candidate slabs, 3 runs (at most 128 atoms): from 88 s (1 face) to 6.7 min (13 faces) on 16 vCPUs, summing to 9.8 min.", "r²SCAN relaxation in a fixed cell, 5 runs (cell with vacuum): from 12 s (40 atoms, 12 k-points, 5 steps) to 52 s (110 atoms, 8 k-points, 6 steps) on 16 vCPUs (AMD EPYC), summing to 2.1 min.", "r²SCAN relaxation in a fixed cell (60 atoms, 12 k-points, cell with vacuum, 6 steps): 46 s on 4 vCPUs (AMD EPYC 9R14).", "r²SCAN single point, 7 runs: from 5 s (10 atoms, 150 k-points) to 39 s (40 atoms, 9 k-points, cell with vacuum) on 4 vCPUs, summing to 2.1 min.", "r²SCAN single point, 5 runs (cell with vacuum): from 9 s (40 atoms, 20 k-points) to 30 s (110 atoms, 10 k-points) on 16 vCPUs (AMD EPYC), summing to 81 s.", "r²SCAN single point with band energies, 3 runs (cell with vacuum): from 28 s (60 atoms, 15 k-points, bands at 26 k-points) to 55 s (110 atoms, 10 k-points, bands at 21 k-points) on 16 vCPUs (AMD EPYC), summing to 2.0 min.", "r²SCAN single point with band energies (10 atoms, 108 k-points, bands at 1 k-point): 3 s on 4 vCPUs (Intel Xeon 6975P-C).", "HSE06 single point with band energies (10 atoms, 108 k-points, bands at 2 k-points): 6 s on 16 vCPUs (AMD EPYC).", "HSE06 single point, 3 runs (cell with vacuum): from 81 s (40 atoms, 6 k-points) to 7.6 min (70 atoms, 6 k-points) on 16 vCPUs (AMD EPYC), summing to 11 min.", "Together these used 7.3 vCPU-hours.", "These runs were for 3 cuts of its faces together."]}}